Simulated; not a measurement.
{"formula": "RbErCdBr6", "space_group": "P-31c", "property": "band gap", "method": {"name": "HSE06, without phonons or spin–orbit coupling", "program": "our DFT code"}, "notes": ["Real 4f levels can lie within the gap, and absorb light below it.", "The remaining notes are on the crystal's structure and ground state.", "Er is calculated as trivalent, with its 4f electrons held in the core, so their moment and levels are left out. Its PAW file is pslibrary's, regenerated with an added f projector that was set by agreement with VASP."], "structure": {"cell": {"a": 7.17, "c": 14.541}, "sites": [["Rb", "2b", 0, 0, 0], ["Er", "2c", "1/3", "2/3", 0.25], ["Cd", "2d", "2/3", "1/3", 0.25], ["Br", "12i", 0.001, 0.3755, 0.1391]], "relaxed_in": "r²SCAN+rVV10", "starting_structure": "a calculated one from the Alexandria database"}, "values": {"band_gap_eV": 4.69, "gap_type": "direct", "valence_top_at": "Γ", "conduction_bottom_at": "Γ", "least_direct_gap_eV": 4.69}, "ground_state": {"method": "r²SCAN+rVV10", "program": "our DFT code", "energy_above_hull_meV_per_atom": 26, "band_gap_eV": 4.02, "magnetic_order_without_4f_moments": "none"}, "notes_on_the_results": {"on_the_method": {"known_error": "In our tests on ten ionic halides to which it gave 4 to 6 eV, HSE06 was 1.1 to 2.6 eV narrower than the measured band gap."}}, "run_times": {"this_property": ["Our DFT code, HSE06 single point with band energies (18 atoms, 12 k-points, bands at 3 k-points): 2.1 min on 16 vCPUs (Intel Xeon)."]}}